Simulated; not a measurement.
{"formula": "SiC", "crystal": "3C-SiC", "space_group": "F-43m", "property": "how much a point defect lowers the lattice thermal conductivity", "of": {"defect": "Pt on Si's site", "site": "4a (0, 0, 0)", "charge": 2, "unpaired_electrons": 0, "guest's_distance_from_that_site_in_r²SCAN_Å": 0.01, "masses_amu": {"Pt": 195.1, "Si": 28.1}, "1e20_per_cm3_as_percent_of_the_atoms": 0.1}, "series": ["Defects on Si's site in 3C-SiC, at a charge of +2, as scatterers of heat", "Pt on Si's site in 3C-SiC, at each charge, as a scatterer of heat", "Pt on Si's site in different crystals, at a charge of +2, as a scatterer of heat"], "method": {"programs": "VASP 6.6.1 for the forces, phono3py 4.13 for three-phonon scattering and the Boltzmann equation, FourPhonon 1.3 for four-phonon scattering, and our own scripts for the sum over the three lowest branches, isotope scattering (by Tamura's formula), relaxations, force constants and T-matrix", "steps": ["The defect's spin and starting structure were taken from a separate search of ours in VASP, among several structures. By that search's energies in r²SCAN, set against HSE06's band edges, this is its stable charge for Fermi levels from 0 to 0.9 eV above the valence-band top, in a gap of 2.23 eV.", "It was relaxed in r²SCAN in supercells of 64 and 216 sites, and from r²SCAN's structure in HSE06 and in PBEsol in 64, each at that method's own lattice constants, in a uniform background charge. Since one k-point can distort a defect in the small supercell, r²SCAN relaxed it there with 4 symmetric ones, and the force that one alone then leaves was taken out of the other two methods' relaxations. Its distances and stretching constants are given for the large supercell in r²SCAN, and for the small one in the other two.", "In each of those, force constants were calculated for the guest and its first neighbours, and for any far-moved or spin-bearing atoms and their neighbours, by moves of ±0.02 Å, with symmetry used for equivalent atoms. In r²SCAN's small supercell that was done for the nearest 17 atoms, out to about the second neighbours, and every method takes the outer ones' part from there. HSE06 and PBEsol take the change from the small supercell to the large one from r²SCAN. Further out, to about 8 Å, the change in the force constants comes from the defect's strain and the pure crystal's third-order constants.", "Each phonon's rate of scattering is the T-matrix's, which holds to all orders for one defect in an endless crystal (after Mingo and others, 2010). It's averaged over the defect's orientations, multiplied by the concentration, and added to the phonon's other rates. A rate that is given for a frequency is a weighted mean over the phonons within about 12% of it, each scaled to it as the fourth power (or within about 20% and as the square, for the pure crystal's). So near a sharp resonance it can be far from the rate at that very frequency. Mass and bonds interfere, so their separate parts don't add up to the whole. A resonance here is a frequency at which one scattering channel's phase shift rises through an odd multiple of π/2, where that channel scatters as strongly as it can. It may be sharp or very broad, and is counted only if the shift goes on by at least 0.1π before it falls back. The shifts are found with the crystal's spectrum smoothed over about 0.2% of its highest frequency, so a resonance that needs a sharper feature of that spectrum, such as a flat band's edge, isn't counted. In 200 tests on coarser grids of frequencies and wavevectors, 96% gave the same result within 3%. In the others the lowest resonance moved by up to 60%, or was found on only one grid.", "The pure crystal was relaxed in each method, at 0 K and with no thermal expansion. HSE06's was relaxed in r²SCAN with the hybrid's change in the forces and stress added, as found in a supercell of 64 atoms.", "Its harmonic force constants come from moving each atom by ±0.02 Å, in r²SCAN in a supercell of 216 atoms. HSE06's and PBEsol's are those, plus the method's own difference from r²SCAN in 64 atoms. Each supercell has one k-point, away from Γ, and a cutoff of 420 eV. The dipoles' long-range part has VASP's Born charges in PBEsol, and the electronic permittivity in r²SCAN from our DFT code. It's multiplied by 1.02 in HSE06 and 0.92 in PBEsol, as fitted to their distant force constants.", "Its third- and fourth-order constants were fitted to the forces in small, randomly shaken supercells, in r²SCAN and in PBEsol. HSE06 has no fit of its own. It takes r²SCAN's, with the third order multiplied by 1.02, the ratio of the two methods' cubic forces in one shaken supercell.", "The conductivity is the lattice's alone, with three-phonon, four-phonon and natural isotope scattering, and is a mean over directions unless one is named. Relaxation times were summed over a mesh of 29,791 wavevectors, except in the three lowest branches, which our own script summed over 6,000 distinct ones that crowd towards Γ. There the three- and four-phonon rates are interpolated, with the three-phonon ones near Γ calculated on meshes two and four times as fine. For longer waves than were calculated, both are taken to fall as the square of the frequency. What the full solution of the Boltzmann equation adds to the relaxation times' result was taken from a mesh of 9,261 wavevectors, and the tunnelling between branches was added."], "known_error": "This method missed our pass mark against measurements at 300 K. For 11 impurities that give few free carriers, r²SCAN's added thermal resistivity is typically off by a factor of 1.6, either way, where the mark was 1.5. The worst three are off by 2.5 to 3, and the conductivity itself typically by 22%. Of 21 pairs of their samples that differ clearly, 15 are in the right order. A twelfth impurity gave no result. It's much worse for dopants that give free carriers. For five in Si, 3C-SiC and GaN, the measured added resistivity is typically four times r²SCAN's, and can be far more, probably because the carriers' own scattering is left out. So these values aren't those of a crystal with that many free carriers. The change in the force constants is cut off beyond the nearest atoms, in every method alike. Against r²SCAN's own forces for a frozen sound wave, on ten dopants, that put the bonds' part of the scattering off by about 10% in the middle of the acoustic band, and by a typical factor of 1.5 (2.7 at worst) at the lowest frequencies tested, either way. Against published calculations of 12 defects, r²SCAN's added resistivity is within 40% for nine. For three shallow dopants it's about two to four times smaller than theirs, which we haven't explained."}, "results": {"r²SCAN": {"mean_conductivity_at_300_K_without_free_carriers_W_per_m_K": {"pure": 477, "1e17 per cm³": 472, "1e18 per cm³": 444, "1e19 per cm³": 345, "1e20 per cm³": 150, "1e21 per cm³": 33.4}, "defects_per_cm3_that_lower_it_by": {"a tenth": 1.7e+18, "half": 3.7e+19}, "with_1e20_defects_per_cm3": {"fall_at_300_K_percent": 68, "added_thermal_resistivity_at_300_K_m_K_per_kW": 4.6, "conductivity_at_300_K_with_part_of_the_scattering_W_per_m_K": {"the change of mass alone": 154, "the change of the bonds alone": 315}, "other_conductivities_W_per_m_K": {"at 200 K": {"pure": 921, "with_defects": 179}, "at 400 K": {"pure": 317, "with_defects": 129}, "at 600 K": {"pure": 190, "with_defects": 99.2}, "with boundaries that limit free paths to 20 nm, at 300 K": {"pure": 37.9, "with_defects": 30.1}, "with boundaries that limit free paths to 100 nm, at 300 K": {"pure": 115, "with_defects": 65.7}, "with boundaries that limit free paths to 1000 nm, at 300 K": {"pure": 282, "with_defects": 101}}, "below_which_half_of_the_heat_is_carried_by_relaxation_times_at_300_K": {"frequency_THz": {"pure": 5.7}, "free_path_nm": {"pure": 470}}, "mean_scattering_rates_of_phonons_at_300_K_per_ns": {"2 THz": {"by_the_defects": 5.3, "by_their_mass_alone": 3.8, "by_their_bonds_alone": 0.067, "in_the_pure_crystal": 1.9}, "3 THz": {"by_the_defects": 250, "by_their_mass_alone": 51, "by_their_bonds_alone": 0.37, "in_the_pure_crystal": 9.2}, "4 THz": {"by_the_defects": 320, "by_their_mass_alone": 770, "by_their_bonds_alone": 1.3, "in_the_pure_crystal": 8.1}, "6 THz": {"by_the_defects": 58, "by_their_mass_alone": 130, "by_their_bonds_alone": 9.8, "in_the_pure_crystal": 25}, "8 THz": {"by_the_defects": 70, "by_their_mass_alone": 64, "by_their_bonds_alone": 110, "in_the_pure_crystal": 28}, "12 THz": {"by_the_defects": 89, "by_their_mass_alone": 63, "by_their_bonds_alone": 57, "in_the_pure_crystal": 100}}}, "lowest_resonance": {"frequency_THz": 3.4}, "the_guest's_neighbours": [{"to": "4 C", "distance_Å": 2.01, "stretching_constant_eV_per_Å2": 9.0}], "Si's_neighbours_in_the_pure_crystal": [{"to": "4 C", "distance_Å": 1.89, "stretching_constant_eV_per_Å2": 10.0}], "principal_stiffnesses_against_moving_that_atom_alone_eV_per_Å2": {"Pt": [19.7, 19.7, 19.7], "Si in the pure crystal": [26.3, 26.3, 26.3]}}, "HSE06": {"mean_conductivity_at_300_K_without_free_carriers_W_per_m_K": {"pure": 517, "1e17 per cm³": 511, "1e18 per cm³": 480, "1e19 per cm³": 367, "1e20 per cm³": 155, "1e21 per cm³": 34.2}, "defects_per_cm3_that_lower_it_by": {"a tenth": 1.6e+18, "half": 3.4e+19}, "with_1e20_defects_per_cm3": {"fall_at_300_K_percent": 70, "added_thermal_resistivity_at_300_K_m_K_per_kW": 4.5, "conductivity_at_300_K_with_part_of_the_scattering_W_per_m_K": {"the change of mass alone": 160, "the change of the bonds alone": 337}, "other_conductivities_W_per_m_K": {"at 200 K": {"pure": 986, "with_defects": 183}, "at 400 K": {"pure": 344, "with_defects": 134}, "at 600 K": {"pure": 207, "with_defects": 104}, "with boundaries that limit free paths to 20 nm, at 300 K": {"pure": 39.1, "with_defects": 30.8}, "with boundaries that limit free paths to 100 nm, at 300 K": {"pure": 121, "with_defects": 67.8}, "with boundaries that limit free paths to 1000 nm, at 300 K": {"pure": 305, "with_defects": 105}}, "below_which_half_of_the_heat_is_carried_by_relaxation_times_at_300_K": {"frequency_THz": {"pure": 5.8}, "free_path_nm": {"pure": 510}}, "mean_scattering_rates_of_phonons_at_300_K_per_ns": {"2 THz": {"by_the_defects": 5.3, "by_their_mass_alone": 3.8, "by_their_bonds_alone": 0.064, "in_the_pure_crystal": 1.9}, "3 THz": {"by_the_defects": 240, "by_their_mass_alone": 51, "by_their_bonds_alone": 0.35, "in_the_pure_crystal": 8.5}, "4 THz": {"by_the_defects": 330, "by_their_mass_alone": 760, "by_their_bonds_alone": 1.2, "in_the_pure_crystal": 7.4}, "6 THz": {"by_the_defects": 59, "by_their_mass_alone": 130, "by_their_bonds_alone": 9.6, "in_the_pure_crystal": 22}, "8 THz": {"by_the_defects": 73, "by_their_mass_alone": 65, "by_their_bonds_alone": 110, "in_the_pure_crystal": 28}, "12 THz": {"by_the_defects": 90, "by_their_mass_alone": 64, "by_their_bonds_alone": 58, "in_the_pure_crystal": 91}}}, "lowest_resonance": {"frequency_THz": 3.4}, "the_guest's_neighbours": [{"to": "4 C", "distance_Å": 1.99, "stretching_constant_eV_per_Å2": 9.8}], "Si's_neighbours_in_the_pure_crystal": [{"to": "4 C", "distance_Å": 1.88, "stretching_constant_eV_per_Å2": 10.5}], "principal_stiffnesses_against_moving_that_atom_alone_eV_per_Å2": {"Pt": [20.7, 20.7, 20.7], "Si in the pure crystal": [27.0, 27.0, 27.0]}}, "PBEsol": {"mean_conductivity_at_300_K_without_free_carriers_W_per_m_K": {"pure": 463, "1e17 per cm³": 458, "1e18 per cm³": 431, "1e19 per cm³": 332, "1e20 per cm³": 143, "1e21 per cm³": 31.9}, "defects_per_cm3_that_lower_it_by": {"a tenth": 1.7e+18, "half": 3.5e+19}, "with_1e20_defects_per_cm3": {"fall_at_300_K_percent": 69, "added_thermal_resistivity_at_300_K_m_K_per_kW": 4.8, "conductivity_at_300_K_with_part_of_the_scattering_W_per_m_K": {"the change of mass alone": 147, "the change of the bonds alone": 297}, "other_conductivities_W_per_m_K": {"at 200 K": {"pure": 892, "with_defects": 171}, "at 400 K": {"pure": 306, "with_defects": 122}, "at 600 K": {"pure": 182, "with_defects": 93.5}, "with boundaries that limit free paths to 20 nm, at 300 K": {"pure": 37.5, "with_defects": 29.4}, "with boundaries that limit free paths to 100 nm, at 300 K": {"pure": 113, "with_defects": 63.8}, "with boundaries that limit free paths to 1000 nm, at 300 K": {"pure": 279, "with_defects": 97.9}}, "below_which_half_of_the_heat_is_carried_by_relaxation_times_at_300_K": {"frequency_THz": {"pure": 5.5}, "free_path_nm": {"pure": 510}}, "mean_scattering_rates_of_phonons_at_300_K_per_ns": {"2 THz": {"by_the_defects": 6.9, "by_their_mass_alone": 4.7, "by_their_bonds_alone": 0.082, "in_the_pure_crystal": 2.6}, "3 THz": {"by_the_defects": 560, "by_their_mass_alone": 73, "by_their_bonds_alone": 0.46, "in_the_pure_crystal": 8.7}, "4 THz": {"by_the_defects": 170, "by_their_mass_alone": 800, "by_their_bonds_alone": 1.6, "in_the_pure_crystal": 7.2}, "6 THz": {"by_the_defects": 54, "by_their_mass_alone": 110, "by_their_bonds_alone": 15, "in_the_pure_crystal": 25}, "8 THz": {"by_the_defects": 85, "by_their_mass_alone": 64, "by_their_bonds_alone": 120, "in_the_pure_crystal": 32}, "12 THz": {"by_the_defects": 100, "by_their_mass_alone": 69, "by_their_bonds_alone": 61, "in_the_pure_crystal": 100}}}, "lowest_resonance": {"frequency_THz": 3.3}, "the_guest's_neighbours": [{"to": "4 C", "distance_Å": 1.99, "stretching_constant_eV_per_Å2": 9.9}], "Si's_neighbours_in_the_pure_crystal": [{"to": "4 C", "distance_Å": 1.89, "stretching_constant_eV_per_Å2": 10.1}], "principal_stiffnesses_against_moving_that_atom_alone_eV_per_Å2": {"Pt": [19.7, 19.7, 19.7], "Si in the pure crystal": [25.2, 25.2, 25.2]}}}, "agreement": "At 300 K, 1e20 of these defects per cm³ lower the mean conductivity by 68% in r²SCAN, 70% in HSE06 and 69% in PBEsol. So the methods agree closely on the added resistivity, whose largest value is 1.08 times the smallest. Beside that of the Si that it replaces, the guest's mean stiffness is 25% lower in r²SCAN, 23% lower in HSE06 and 22% lower in PBEsol. In every method the change of mass alone scatters more than that of the bonds. The lowest resonance is at 3.4 THz in r²SCAN, 3.4 THz in HSE06 and 3.3 THz in PBEsol.", "structure": {"host": {"cell_in_Å": {"r²SCAN": {"a": 4.354}, "HSE06": {"a": 4.344}, "PBEsol": {"a": 4.358}}, "sites_in_r²SCAN": [["Si", "4a", 0.0, 0.0, 0.0], ["C", "4c", 0.25, 0.25, 0.25]], "starting_structure": "a measured one from the Crystallography Open Database"}, "the_guest's_place_in_r²SCAN_as_fractions_of_the_cell": [0.001, 0.001, 0.999], "nearby_atoms_in_r²SCAN_in_Å_from_the_guest_with_x_along_a_and_y_in_the_plane_of_a_and_b": [["Pt", 0.0, 0.0, 0.0], ["C", 1.15, 1.15, 1.17], ["C", -1.16, -1.16, 1.16], ["C", -1.17, 1.15, -1.15], ["C", 1.15, -1.17, -1.15], ["Si", 2.21, 2.21, -0.03], ["Si", -2.22, -0.04, -2.21], ["Si", 0.03, 2.21, -2.21], ["Si", 2.21, -0.04, 2.22], ["Si", 2.21, -2.22, 0.04], ["Si", -0.04, -2.22, -2.21], ["Si", 2.21, 0.03, -2.21], ["Si", -2.22, 2.21, 0.04], ["Si", -0.04, 2.21, 2.22], ["Si", -2.22, -2.22, -0.03], ["Si", 0.03, -2.22, 2.22], ["Si", -2.22, 0.03, 2.22]]}, "notes": {"on all the methods": ["These values are for this defect alone, spread at random, with no clusters or precipitates. The higher concentrations may be far more than the crystal can dissolve.", "A charged defect comes with free carriers or with other defects that balance its charge, and their own scattering is left out, as is any heat that carriers conduct. For a shallow dopant, the free carriers can scatter more than the dopant does.", "The charge's pull on the ions is included only within the supercell. In 16 tests in r²SCAN, carrying it on to 11 Å by Coulomb's law typically raised the added resistivity by about 10% (from −4 to +21%), so it's probably a little low here, unless other charges screen that pull. The rates at the lowest frequencies typically rose by half, and at most nearly threefold, while some others fell. In 56 more tests it moved the lowest resonance by over 10% in about a tenth, and at most by a factor of two.", "Spin–orbit coupling is left out.", "In r²SCAN, the added resistivity at 1e20 per cm³ changes by 7.6% without the finest mesh of wavevectors, by relaxation times, and by 3% if the second neighbours' own force constants come from the strain alone.", "In the small supercell, one k-point leaves a force of up to 0.34 eV/Å in r²SCAN on the structure that was relaxed with several. So the defect feels its periodic images strongly there, and the other methods' differences from r²SCAN are less sure.", "The pure crystal's own force constants and scattering rates were calculated once beforehand, in 93 core-hours, which the runs below leave out.", "VASP prints its BRMIX warning once in a charged cell's first, rough run, since that starts from neutral atoms' density. That one is harmless."]}, "run_times": ["r²SCAN relaxation in VASP, 2 runs (64 to 216 atoms): 261 to 561 s each on 32 vCPUs (Intel Xeon).", "r²SCAN relaxation in VASP (64 atoms): 57 s on 16 vCPUs (Intel Xeon).", "r²SCAN force constants in VASP (64 atoms): 522 s on 16 vCPUs (AMD EPYC).", "the change in the force constants, and the supercell's stability, 4 runs: 1 to 3 s each on 4 vCPUs (AMD EPYC).", "r²SCAN force constants in VASP, 2 runs (216 atoms): 988 to 1,027 s each on 32 vCPUs (AMD EPYC, Intel Xeon).", "the T-matrix, and the Boltzmann equation in phono3py, 3 runs: 272 to 354 s each on 16 vCPUs (AMD EPYC, Intel Xeon).", "the scattering's phase shifts, for any resonances, 3 runs: 61 to 87 s each on 16 vCPUs (AMD EPYC, Intel Xeon).", "HSE06 relaxation in VASP (64 atoms): 186 s on 16 vCPUs (AMD EPYC).", "HSE06 force constants in VASP (64 atoms): 726 s on 16 vCPUs (AMD EPYC).", "PBEsol relaxation in VASP (64 atoms): 58 s on 16 vCPUs (AMD EPYC).", "PBEsol force constants in VASP (64 atoms): 140 s on 16 vCPUs (Intel Xeon)."]}